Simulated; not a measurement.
{"formula": "CsMgBr3", "space_group": "P6_3/mmc", "property": "surface energy and band edges", "of": {"face": "(2 1 -3 0)", "termination": "half a plane of Br, with Br (out of CsBr) at 0.40 Å, Cs (out of CsBr) at 1.18 Å, half a plane of Br at 1.60 Å and 2 Mg at 2.00 Å beneath it as cut"}, "method": {"name": "r²SCAN+rVV10 on a slab, with HSE06 for the band edges that are marked so", "program": "dft", "known_error": "In our tests on ten faces, ionisation energies were on average 0.4 eV off in HSE06 and 0.8 in r²SCAN, and up to 1.1 and 1.7 too low (MgO), and seven faces' affinities 0.3 and 0.4 eV off on average, and up to 0.9 and 1.2; the surface energy is untested."}, "notes": ["The band edges are the crystal's own, and leave out the face's states in the gap.", "The cut isn't flat, but goes round some atoms.", "The cut breaks 18.6 Cs–Br (3.78 to 3.93 Å) bonds per nm², for the two new faces together.", "The slab is bare and stoichiometric. A learned potential (PET-OMat) chose its cut and starting positions, from which r²SCAN+rVV10 relaxed it, with its middle held. A reconstruction may have been missed.", "The remaining notes are on the crystal's structure and ground state.", "The gap of a halide in r²SCAN+rVV10 is typically 25 to 35% too narrow, by our tests."], "caution": "The crystal's structure or ground state is in some doubt; see the notes after the results.", "structure": {"cell": {"a": 7.551, "c": 6.447}, "sites": [["Cs", "2c", "1/3", "2/3", 0.25], ["Mg", "2a", 0, 0, 0], ["Br", "6h", 0.8379, 0.6758, 0.25]], "relaxed_in": "r²SCAN+rVV10", "starting_structure": "a calculated one from the Materials Project", "slab": {"atoms": 80, "thickness_A": 19.8, "surface_cell": {"a": 6.45, "b": 19.98, "gamma": 90.0}}}, "values": {"surface_energy_J_per_m2": 0.24, "ionisation_energy_eV": 6.78, "electron_affinity_eV": 1.81, "ionisation_energy_hse06_eV": 7.24, "electron_affinity_hse06_eV": 1.77, "gap_at_face_eV": 4.59, "filled_surface_states_above_valence_top_eV": 0.38, "tensile_surface_stress_averaged_over_directions_N_per_m": -0.1, "outer_atoms_move_out_from_slab_middle_A": {"Br": -0.03}}, "ground_state": {"method": "r²SCAN+rVV10", "program": "dft", "energy_above_hull_meV_per_atom": 0, "magnetic_order": "none"}, "notes_on_the_results": {"notes": ["The remaining notes are on the crystal's structure and ground state.", "Learned potentials relaxed some other structures of this formula and put them higher, and DFT didn't calculate them, so one may still be lower."]}, "run_times": {"this_property": ["The learned potential PET-OMat, first guess at the structure, which DFT may not use (10 atoms): 10 s on 4 vCPUs (AMD EPYC).", "The learned potential PET-OMat, screening and relaxations of candidate slabs, 3 runs (at most 128 atoms): from 71 s (1 face) to 5.3 min (12 faces) on 16 vCPUs, summing to 8.3 min.", "r²SCAN+rVV10 relaxation in a fixed cell (20 atoms, 9 k-points, cell with vacuum, 4 steps): 21 s on 4 vCPUs (Intel Xeon 6975P-C).", "r²SCAN+rVV10 single point, 4 runs: from 4 s (10 atoms, 48 k-points) to 24 s (20 atoms, 12 k-points, cell with vacuum) on 4 vCPUs, summing to 42 s.", "r²SCAN+rVV10 relaxation in a fixed cell, 5 runs (cell with vacuum): from 14 s (30 atoms, 9 k-points, 2 steps) to 43 s (80 atoms, 3 k-points, 4 steps) on 16 vCPUs (AMD EPYC), summing to 2.5 min.", "r²SCAN+rVV10 single point, 6 runs (cell with vacuum): from 14 s (30 atoms, 12 k-points) to 67 s (80 atoms, 8 k-points) on 16 vCPUs (AMD EPYC), summing to 3.1 min.", "r²SCAN+rVV10 single point, 2 runs (cell with vacuum): 16 s (20 atoms, 4 k-points) and 24 s (30 atoms, 2 k-points) on 4 vCPUs (AMD EPYC).", "r²SCAN+rVV10 single point with band energies, 3 runs (cell with vacuum): from 25 s (30 atoms, 12 k-points, bands at 16 k-points) to 2.0 min (80 atoms, 8 k-points, bands at 10 k-points) on 16 vCPUs (AMD EPYC), summing to 3.4 min.", "r²SCAN+rVV10 single point with band energies, 2 runs (10 atoms, bands at 1 k-point): 6 s (3×3×3 k-mesh) and 7 s (36 k-points) on 4 vCPUs (AMD EPYC).", "HSE06 single point, 4 runs: from 8 s (10 atoms, 3×3×3 k-mesh) to 81 s (50 atoms, 2 k-points, cell with vacuum) on 16 vCPUs (AMD EPYC), summing to 2.2 min.", "Together these used 5.3 vCPU-hours.", "These runs were for 3 cuts of its faces together."]}}